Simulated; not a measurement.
{"formula": "MgZnCo4S8", "space_group": "F-43m", "property": "large polarons", "method": {"name": "r²SCAN, by Fröhlich's model and Feynman's solution of it, from the band masses, the Born charges and the vibrations at Γ", "program": "dft", "known_error": "In our tests on six simple semiconductors and halides, the electrons' coupling lay within 20% of the value that follows from measurements in five (listed by Devreese, arXiv:cond-mat/0004497) and was half of it in CuCl (whose measured phonon we took from memory), and holes, edges of d or f bands and compounds of Pb, Bi or Po weren't tested."}, "notes": ["Masses are in electron masses, at the polar phonons' energy from each band edge, and α is the Fröhlich coupling. The model leaves out short-range forces, which can trap a carrier whatever its α.", "Here k is in the reciprocal vectors of the cell that is given."], "caution": "Some of these results are doubtful; see the notes after them.", "values": {"electron_frohlich_coupling": 0.146, "electron_polaron_binding_meV": 4.7, "electron_polaron_mass_m_e": 0.9, "hole_frohlich_coupling": 0.255, "hole_polaron_binding_meV": 8.3, "hole_polaron_mass_m_e": 3.0, "mean_longitudinal_polar_phonon_meV": 32}, "structure": {"cell": {"a": 9.672}, "sites": [["Mg", "4a", 0, 0, 0], ["Zn", "4c", 0.25, 0.25, 0.25], ["Co", "16e", 0.6254, 0.6254, 0.6254], ["S", "16e", 0.3898, 0.3898, 0.3898], ["S", "16e", 0.8576, 0.8576, 0.8576]], "relaxed_in": "r²SCAN", "starting_structure": "a calculated one from the Materials Project"}, "ground_state": {"method": "r²SCAN", "program": "dft", "energy_above_hull_meV_per_atom": 40, "magnetic_order": "none"}, "notes_on_the_results": {"notes": ["ε∞ is 11.34 and ε₀ is 12.4, and 1/ε∞ − 1/ε₀, as a mean over directions, is 0.00751. The longitudinal polar modes that screen most lie between 17 and 53 meV. One mean stands for them only roughly.", "Electrons, at a point near k = (1, 0.11, 0.08): the conductivity mass is 0.88, and α uses ⟨√m⟩² = 0.86. Summed over the polar modes, α is 0.15, and with a mean phonon of 32 meV the length √(ħ/2mω) is 11.7 Å. The polaron is bound by 4.7 meV, and its mass is 0.90. By direction and band, the masses run from about 0.52 to 1.6 or more, so one mass stands for them only roughly.", "Holes, at a point near k = (0.44, 0.33, 0): the conductivity mass is 2.8, and α uses ⟨√m⟩² = 2.6. Summed over the polar modes, α is 0.26, and with a mean phonon of 32 meV the length √(ħ/2mω) is 6.7 Å. The polaron is bound by 8.3 meV, and its mass is 3.0. With the band's anisotropy, the coupling adds to the polaron's mass, to first order, as α = 0.30 would in a round band. By direction and band, the masses run from about 1.2 to 6.4 or more, so one mass stands for them only roughly.", "Each band within 0.12 eV of an edge is calculated out to 0.4 Å⁻¹ from it, and interpolated smoothly between the calculated directions. The conductivity mass is from the carriers' mean squared speed in those bands, by Boltzmann's weights. Their kT is set to two fifths of the phonons' energy, so that a parabolic band's current would be carried at that energy.", "For the coupling and the range of masses, a band is taken as a parabola in each direction, which understates α and the polaron's mass where it flattens further out. Where it doesn't reach the phonons' energy, the parabola is fitted where it comes nearest to that, and is rough. In the coupling, a split-off band counts by its Boltzmann factor at 300 K, or is left out if it's over 0.04 eV away and flat in some direction. A polaron's mass is the conductivity mass times the factor that Feynman's whole solution gives for the ellipsoid that best fits its band.", "With so narrow a calculated gap, ε∞ and a light band's mass can be far off, and the polarons' values with them.", "The remaining notes are on the crystal's structure and ground state.", "At its size, the gap in r²SCAN is typically 20 to 40% too narrow, by our tests, and can be under half the real one."]}, "run_times": {"this_property": ["r²SCAN DFPT Γ-point phonons, permittivity and Born charges with their ground state (14 atoms, 5×5×5 k-mesh, further k-points of its own for the field's response): 55 s on 16 vCPUs (Intel Xeon).", "r²SCAN single point with band energies, 2 runs (14 atoms, 4×4×4 k-mesh): 18 s (bands at 197 k-points) and 34 s (bands at 204 k-points) on 16 vCPUs (Intel Xeon).", "r²SCAN single point with band energies, 2 runs (14 atoms, 4×4×4 k-mesh, bands at 1 k-point): 8 to 10 s each on 4 vCPUs (Intel Xeon).", "Together these used 30 vCPU-minutes."]}}